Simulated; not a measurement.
{"formula": "La2IrPt", "space_group": "P-3m1", "property": "optical response and colour of a metal", "method": {"name": "r²SCAN", "program": "dft", "known_error": "In our tests on 21 metals, its reflectance near 633 nm missed the measured one by 4 percentage points in the median, but by 19 to 28 in copper, TiN and AuAl₂, and in an earlier test by 38 in VN."}, "notes": ["The spectrum is that of independent particles, without local fields or spin–orbit coupling. The free electrons' damping isn't calculated, but taken as 0.1 eV. The transitions between bands are smeared by 0.1 eV, and their lifetimes, which would smooth peaks and dips, are left out.", "A reflectance is a flat surface's at normal incidence, and the colour is that of its mirror reflection in daylight. They and ε are means over polarisations. The film is free-standing and has that mean ε, and the sunlight is AM1.5G. The sphere is far smaller than the wavelength, and a value for a range is a mean over photon energy. The dip is the lowest clear local minimum from 390 to 750 nm, and its place is only rough.", "r²SCAN misplaces the f levels of La, so the transitions from or to them are unreliable.", "The lowest plasmon is taken as the first energy at which ε₁ rises through zero with an ε₂ under 2, or under 5 if that zero is sharp. The strongest peak of energy loss can lie far higher. Over 8 eV ε₁ often grazes zero, so the plasmon can be many eV wide, and another zero could have counted. Its energy hasn't been tested against measurement."], "values": {"unscreened_plasma_energy_of_free_electrons_eV": 4.51, "least_unscreened_plasma_energy_over_polarisations_eV": 3.72, "polarisation_of_plasmon_and_onset": "along c", "lowest_plasmon_eV": 9.1, "interband_onset_eV": null, "reflectance_percent": {"450 nm": 42, "550 nm": 36, "633 nm": 32, "650 nm": 33}, "permittivity_at_633_nm": {"ε1": 3.3, "ε2": 7.4}, "dip_in_reflectance": {"wavelength_nm": 620, "reflectance_percent": 31}, "interband_ε2": {"0.5 eV": 19, "0.75 eV": 21, "1 eV": 20, "1.25 eV": 20, "1.5 eV": 16, "2 eV": 7.1, "3 eV": 13, "5 eV": 9.5}, "colour_CIELAB": {"L*": 66, "a*": -2, "b*": -8, "C*": 9}, "sunlight_absorbed_by_an_opaque_piece_percent": 51, "daylight_through_a_10_nm_film_percent": 42, "width_of_hyperbolic_range_eV": 0.0, "absorption_of_a_small_sphere_in_water_um2_per_um3": {"400 to 700 nm": 13, "700 to 1350 nm": 8.7}, "mean_interband_ε2_from_800_to_2500_nm": 20}, "structure": {"cell": {"a": 4.568, "c": 5.728}, "sites": [["La", "2d", "1/3", "2/3", 0.2397], ["Ir", "1a", 0, 0, 0], ["Pt", "1b", 0, 0, 0.5]], "relaxed_in": "r²SCAN", "starting_structure": "a guess, made by putting other elements into another crystal's structure, and relaxing or resizing it with learned potentials"}, "ground_state": {"method": "r²SCAN", "program": "dft", "energy_above_hull_meV_per_atom": 0, "magnetic_order": "none"}, "notes_on_the_results": {"notes": ["The free electrons' plasma energy is 4.51 eV (3.7 across c and 5.8 along c). The plasmon is given for light polarised along c, where the crystal conducts best. That polarisation's ε₁ first rises through zero at 1.91 eV, but with an ε₂ of 9.5 that is too damped to count as a plasmon. The lowest zero that is sharp, or has little loss, is the plasmon at 9.10 eV.", "Up to 8 eV, the mean ε₂ of the transitions between bands has local peaks of 22 at 0.7 eV and 16 at 4.0 eV. For light polarised along c, the ε₂ of the transitions between bands is already over 1 at 0.3 eV, the lowest energy that is looked at, so no onset is given. A clear window, in which it stays under 1 just above the plasmon, is looked for only where the plasmon lies under 5 eV.", "At 633 nm, by axis, ε is 4.4 + 6.4i across c and 1.1 + 9.3i along c. Depending on the polarisation, it reflects 28% across c and 39% along c, a contrast of 11 points.", "Between 0.5 and 5 eV, a small sphere of it in water absorbs with its most prominent peak at 1.80 eV, where its cross-section for each volume is 18 μm² per μm³ and ε is 1.1 + 7.9i for the polarisation that absorbs most. By 5 eV that cross-section has risen further, to 57. The sphere's plasmon needs ε₁ near −3.5 and a small ε₂.", "From 1.03 eV to 1.34 eV, ε₁ is negative for one polarisation and positive for another, and that is the widest of several such stretches. But to count as hyperbolic it has to be larger in size than ε₂ in both, and no such range is 0.05 eV wide. Within that stretch it comes nearest at 1.21 eV, where ε is 3.0 + 21i across c and −7.9 + 20i along c."]}, "run_times": {"this_property": ["r²SCAN single point with independent-particle optics (4 atoms, 800 k-points, 64 empty bands, k·p interpolation between the k-points): 13 min on 4 vCPUs (AMD EPYC)."]}}